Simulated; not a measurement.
{"formula": "CsAgPb2Cl7", "space_group": "I-4m2", "property": "orbital make-up of the electronic states", "method": {"name": "r²SCAN+rVV10, with Löwdin's projections of the states", "program": "our DFT code", "known_error": "In our tests on 61 crystals, our DFT code and VASP agreed within 0.05 eV on a centre and 1 point on a share nine times in ten, but another choice of orbitals often changes a share by 10 to 60% of itself, and typically moves a centre by 0.1 eV, or by 0.3 for an early metal's d and 0.7 for a metal's p."}, "notes": ["Our DFT code projects the states on free atoms' orbitals, made orthogonal by Löwdin's method, and our own script averages over energy, so counts and shares are approximate.", "A shell's centre is the mean energy of the middle 80% of its filled states, over all its element's atoms, and its marks are the means around their 10% and 90% points. Its count includes its share of the bonds, so a formally empty shell has one too.", "Energies are from the Fermi level, and states are counted down to −12 eV, or −17 for Cs 5p, Pb 6s, Pb 6p and Cl 3p. A shell may have gaps between its marks, so its centre is a mean and needn't be a level. Weight in a distant band can pull a mark far out, and the centre too.", "Densities of states are of both spins, and are converged to about 5%, except beside narrow peaks and in dips. Those at the Fermi level are averaged over about 0.1 eV, so beside a steep edge they take in its tail.", "The empty d shell of Cs isn't projected on, though those of Ca, Sr and Ba are. So the other atoms' figures take in part of that weight, and can read up to about a fifth higher than they would beside one of those three.", "The rest of the states lies in shells that aren't named, such as most elements' outer s, or in no orbital, as between the atoms. Most metals' empty p shells aren't projected on, so their neighbours' counts and shares take in part of that weight.", "These states are calculated without spin–orbit coupling, which would split Cs 5p and Pb 6p."], "caution": "The crystal's structure or ground state is in some doubt; see the notes after the results.", "structure": {"cell": {"a": 5.466, "c": 21.901}, "sites": [["Cs", "2a", 0, 0, 0], ["Ag", "2c", 0, 0.5, 0.25], ["Pb", "4e", 0, 0, 0.3707], ["Cl", "2b", 0, 0, 0.5], ["Cl", "4e", 0, 0, 0.2459], ["Cl", "4f", 0, 0.5, 0.1217], ["Cl", "4f", 0, 0.5, 0.6131]], "relaxed_in": "r²SCAN+rVV10", "starting_structure": "a calculated one from the Alexandria database"}, "values": {"filled_shells": {"Cs 5p": {"electrons_per_atom": 6.0, "centre_eV": -7.03, "lower_mark_eV": -7.1, "upper_mark_eV": -7.0}, "Ag 4d": {"electrons_per_atom": 9.8, "centre_eV": -2.32, "lower_mark_eV": -3.7, "upper_mark_eV": -0.9}, "Pb 6s": {"electrons_per_atom": 1.8, "centre_eV": -6.4, "lower_mark_eV": -9.8, "upper_mark_eV": -0.6}, "Pb 6p": {"electrons_per_atom": 1.4, "centre_eV": null, "lower_mark_eV": null, "upper_mark_eV": -2.1}, "Cl 3p": {"electrons_per_atom": 5.5, "centre_eV": -2.3, "lower_mark_eV": -4.1, "upper_mark_eV": -1.1}}, "states_at_the_fermi_level_per_eV_per_atom": 0.3, "mean_states_per_eV_per_atom_in_ranges_from_the_fermi_level": {"−1.5 to 0 eV": 0.66, "−0.3 to 0 eV": 0.36, "0 to 0.3 eV": 0.21, "0 to 1.5 eV": 0.061}, "shares_at_the_fermi_level_percent": {"Cl 3p": 63, "Pb 6s": 20, "Ag 4d": 13, "Pb 6p": 3, "the rest": 2}, "states_at_the_fermi_level_per_eV_per_atom_of_its_element": {"Ag 4d": 0.41, "Pb 6s": 0.32, "Pb 6p": 0.044, "Cl 3p": 0.3}}, "ground_state": {"method": "r²SCAN+rVV10", "program": "our DFT code", "energy_above_hull_meV_per_atom": 109, "magnetic_order": "none"}, "notes_on_the_results": {"notes": ["Part of Pb 6p lies far down, among the s bands, which pull its lower mark down to −14.7 eV, and can pull its centre too, which comes out at −5.76 eV, so neither is given as a value.", "Within 1.5 eV of the Fermi level the density of states, per eV and atom and averaged over about 0.1 eV, is highest (1.82) at the lower end of that range. Within 1.5 eV of the Fermi level it is lowest (0.000) at the upper end of that range.", "The remaining notes are on the crystal's structure and ground state.", "The ground state's Fermi level lies about 0.8 eV below a gap of about 2.6 eV, with 1 hole between them for every 11 atoms.", "In our runs, under 1% of the halogen-rich crystals that began from a measured structure were metals without moments. So the real crystal may distort, split its valences or take moments, and have a gap, though HSE06 seldom opened one in such a metal's own structure."]}, "run_times": {"this_property": ["Our DFT code, r²SCAN+rVV10 single point with density of states (11 atoms, 7×7×7 k-mesh, 13×13×13 k-mesh for the density of states): 71 s on 16 vCPUs (Intel Xeon)."]}}